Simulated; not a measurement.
{"formula": "Ba5Mg4Ag", "space_group": "P4/mmm", "property": "Bader charges", "method": {"name": "r²SCAN, with Bader's analysis of the density", "program": "our DFT code", "known_error": "In our tests on over 100 crystals, our DFT code's and VASP's mean charges of an element differed by 0.01 e in the median, and by about 0.3 e at most, in perchlorates, where our DFT code's match a calculation with all the electrons."}, "notes": ["Sites are numbered by element in the order of the structure's list, and are given only where an element's atoms differ by 0.05 e or more.", "A Bader charge is not an oxidation state: in a salt it's usually smaller, and in an alloy it also counts how the atoms share the space.", "Our own script averages the atoms' charges, and gives any maximum of the density on a bond between two like atoms of a non-metal or metalloid to those atoms.", "Electrons between the atoms, as in an electride, count as an atom's unless the density has a maximum there."], "values": {"mean_charges_e": {"Ba": 0.95, "Mg": -0.87, "Ag": -1.23}, "charges_of_unlike_sites_e": {"Ba1": 0.9, "Ba2": 0.89, "Ba3": 1.03}, "mean_basin_volumes_Å3": {"Ba": 35.4, "Mg": 45.9, "Ag": 42.2}}, "structure": {"cell": {"a": 4.284, "c": 21.941}, "sites": [["Ba", "1a", 0, 0, 0], ["Ba", "2g", 0, 0, 0.2046], ["Ba", "2g", 0, 0, 0.4107], ["Mg", "2h", 0.5, 0.5, 0.1033], ["Mg", "2h", 0.5, 0.5, 0.3061], ["Ag", "1d", 0.5, 0.5, 0.5]], "relaxed_in": "r²SCAN", "starting_structure": "a calculated one from the Alexandria database"}, "ground_state": {"method": "r²SCAN", "program": "our DFT code", "energy_above_hull_meV_per_atom": 32, "magnetic_order": "none"}, "run_times": {"this_property": ["Our DFT code, r²SCAN single point with Bader charges (10 atoms, 256 k-points): 27 s on 4 vCPUs (AMD EPYC)."]}}